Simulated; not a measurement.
{"formula": "HgMoCl5", "space_group": "P-1", "property": "electric field gradients and quadrupole couplings", "method": {"name": "r²SCAN+U+rVV10 (U = 2.7 eV on Mo)", "program": "dft", "known_error": "These runs use the DFT code's usual PAW data, as the ground state did."}, "notes": ["The gradients are for atoms at rest. Vzz is the tensor's principal value of largest size. A coupling is the size of eQVzz/h, for the isotope's tabulated quadrupole moment Q (Stone, IAEA, INDC(NDS)-0833, 2021). A site's number counts its element's sites in the structure's order.", "Spin–orbit coupling is left out, which can move the gradients at and beside Hg. In our tests it moved some heavy elements' by next to nothing, and Bi's in Bi₂Se₃ by over half.", "We haven't compared a gradient at Hg with measurement, so the known error doesn't cover it.", "The gradients are those of the magnetic state, whose order, uneven filling of the orbitals or slight distortion can give a site a gradient or an asymmetry that the structure's symmetry forbids. Where it makes a site's atoms differ, the largest is given. An NQR line leaves out the hyperfine field of that order, which would split it.", "The remaining notes are on the crystal's structure and ground state.", "r²SCAN+U+rVV10 can choose the wrong magnetic order, or give one to a crystal that really has none."], "caution": "The crystal's structure or ground state is in some doubt; see the notes after the results.", "values": {"sites": {"Hg": {"Vzz_1e21_V_per_m2": -56.5, "asymmetry": 0.12, "Vzz_axis": "towards a neighbouring Cl", "isotope": "201Hg", "quadrupole_coupling_size_MHz": 529, "highest_NQR_line_MHz": 265}, "Mo1": {"Vzz_1e21_V_per_m2": 1.74, "asymmetry": 0.79, "isotope": "95Mo", "quadrupole_coupling_size_MHz": 0.924, "highest_NQR_line_MHz": 0.253}, "Mo2": {"Vzz_1e21_V_per_m2": -2.55, "asymmetry": 0.7, "isotope": "95Mo", "quadrupole_coupling_size_MHz": 1.35, "highest_NQR_line_MHz": 0.377}, "Cl1": {"Vzz_1e21_V_per_m2": 22.9, "asymmetry": 0.26, "isotope": "35Cl", "quadrupole_coupling_size_MHz": 45.3, "highest_NQR_line_MHz": 22.9}, "Cl2": {"Vzz_1e21_V_per_m2": -12.9, "asymmetry": 0.12, "isotope": "35Cl", "quadrupole_coupling_size_MHz": 25.6, "highest_NQR_line_MHz": 12.8}, "Cl3": {"Vzz_1e21_V_per_m2": -13.3, "asymmetry": 0.12, "isotope": "35Cl", "quadrupole_coupling_size_MHz": 26.3, "highest_NQR_line_MHz": 13.2}, "Cl4": {"Vzz_1e21_V_per_m2": -13.0, "asymmetry": 0.12, "isotope": "35Cl", "quadrupole_coupling_size_MHz": 25.7, "highest_NQR_line_MHz": 12.9}, "Cl5": {"Vzz_1e21_V_per_m2": 22.9, "asymmetry": 0.25, "isotope": "35Cl", "quadrupole_coupling_size_MHz": 45.2, "highest_NQR_line_MHz": 22.8}}}, "structure": {"cell": {"a": 6.238, "b": 7.177, "c": 9.679, "alpha": 82.14, "beta": 67.66, "gamma": 81.05}, "sites": [["Hg", "2i", 0.2115, 0.4063, 0.5972], ["Mo", "1a", 0, 0, 0], ["Mo", "1d", 0.5, 0, 0], ["Cl", "2i", -0.0175, 0.7666, 0.4936], ["Cl", "2i", 0.1457, 0.2164, 0.1128], ["Cl", "2i", 0.2415, 0.7442, 0.0909], ["Cl", "2i", 0.3725, 0.0299, 0.7835], ["Cl", "2i", 0.4094, 0.5477, 0.707]], "relaxed_in": "r²SCAN+U+rVV10 (U = 2.7 eV on Mo)", "starting_structure": "a calculated one from the Alexandria database"}, "ground_state": {"method": "r²SCAN+U+rVV10", "program": "dft", "energy_above_hull_meV_per_atom": 64, "magnetic_order": "ferrimagnetic", "kind_of_order_is_decided_in_this_method": false}, "notes_on_the_results": {"notes": ["The remaining notes are on the crystal's structure and ground state.", "Started from a learned potential's guess instead, DFT relaxes the crystal into another form, with space group C2/m and 27.50 Å³ per atom, which is 5 meV per atom lower, and which the energy above the hull doesn't count.", "Its opposed Mo moments are equal, as in an antiferromagnet, and it counts as ferrimagnetic only because no symmetry relates their sites.", "In rougher runs, whose k-points may differ, another magnetic order lies only 2.6 meV per Mo above the one that is given, and has a gap in r²SCAN+U+rVV10 that is about 0.4 eV narrower.", "A U works against bonds between atoms of Mo or W, and favours moments in their place. In this crystal, atoms of Mo or W have moments, and their polyhedra share edges or faces. Not all such neighbours really bond. But if these do, their moments, their couplings and the gap may be false, and a form with shorter bonds may be more stable.", "The gap in r²SCAN+U+rVV10 may be too narrow, but a U on Mo or W can also open a gap in a crystal that is really a metal."]}, "run_times": {"this_property": ["r²SCAN+U+rVV10 single point with electric field gradients (14 atoms, 96 k-points, spin-polarised): 40 s on 16 vCPUs (Intel Xeon)."]}}